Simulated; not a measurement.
{"formula": "CaCrO4", "space_group": "Cmcm", "property": "orbital make-up of the electronic states", "method": {"name": "r²SCAN, with Löwdin's projections of the states", "program": "our DFT code", "known_error": "In our tests on 61 crystals, our DFT code and VASP agreed within 0.05 eV on a centre and 1 point on a share nine times in ten, but another choice of orbitals often changes a share by 10 to 60% of itself, and typically moves a centre by 0.1 eV, or by 0.3 for an early metal's d and 0.7 for a metal's p."}, "notes": ["Our DFT code projects the states on free atoms' orbitals, made orthogonal by Löwdin's method, and our own script averages over energy, so counts and shares are approximate.", "A shell's centre is the mean energy of the middle 80% of its filled states, over all its element's atoms, and its marks are the means around their 10% and 90% points. Its count includes its share of the bonds, so a formally empty shell has one too.", "What a shell has below the lowest energy that is counted, as in the 2s bands of N, O and F, is left out, so its count can be short.", "Energies are from the valence-band top, and states are counted down to −12 eV. A shell may have gaps between its marks, so its centre is a mean and needn't be a level. Weight in a distant band can pull a mark far out, and the centre too.", "The shares of the highest filled and the lowest empty state are means over any states that are degenerate with them. Those within 0.3 eV can differ, since a flatter band nearby can outweigh that state.", "The rest of the states lies in shells that aren't named, such as most elements' outer s, or in no orbital, as between the atoms. Most metals' empty p shells aren't projected on, so their neighbours' counts and shares take in part of that weight.", "The empty d shell of Ca is projected on for the shares, and not for the counts.", "The d shell of Ca is wide enough to take in part of the neighbours' states, so its weight in the filled states can be too high.", "The remaining notes are on the crystal's structure and ground state.", "In a chromate or an alkali metal's vanadate, the gap in r²SCAN can be too wide, as four were by 15 to 23% in our tests."], "values": {"filled_shells": {"Cr 3d": {"electrons_per_atom": 3.9, "centre_eV": -3.76, "lower_mark_eV": -4.3, "upper_mark_eV": -3.0}, "O 2p": {"electrons_per_atom": 4.8, "centre_eV": -2.13, "lower_mark_eV": -4.0, "upper_mark_eV": -0.5}}, "shares_within_0.3_eV_of_the_valence_band_top_percent": {"O 2p": 99, "the rest": 1}, "shares_within_0.3_eV_of_the_conduction_band_bottom_percent": {"Cr 3d": 55, "O 2p": 32, "Ca 3d": 7, "the rest": 7}, "shares_of_the_highest_filled_state_percent": {"O 2p": 99}, "shares_of_the_lowest_empty_state_percent": {"Cr 3d": 55, "O 2p": 26, "Ca 3d": 14, "the rest": 5}}, "structure": {"cell": {"a": 7.213, "b": 6.289, "c": 7.215}, "sites": [["Ca", "4c", 0, 0.128, 0.25], ["Cr", "4c", 0, 0.6358, 0.25], ["O", "8f", 0, 0.2074, 0.5682], ["O", "8g", 0.1821, 0.4807, 0.25]], "relaxed_in": "r²SCAN", "starting_structure": "a calculated one from the Open Quantum Materials Database"}, "ground_state": {"method": "r²SCAN", "program": "our DFT code", "energy_above_hull_meV_per_atom": 22, "magnetic_order": "none"}, "notes_on_the_results": {"notes": ["The remaining notes are on the crystal's structure and ground state.", "The crystal lies 22 meV per atom above another structure of this formula, a measured one (COD 1010939) in space group I4_1/amd."]}, "run_times": {"this_property": ["Our DFT code, r²SCAN single point with density of states, 2 runs (12 atoms, 144 k-points, 1,152-point k-mesh for the density of states): 14 to 15 s each on 16 vCPUs (AMD EPYC).", "Of these, the runs added for the analysis of the shells (methods run: r²SCAN) used 3.7 vCPU-minutes.", "Of these, the runs added for the analysis of the band edges (methods run: r²SCAN) used 4.0 vCPU-minutes.", "A calculation may also rest on runs that weren't added for it."]}}